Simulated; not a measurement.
{"formula": "Rh2Ge3Se3", "space_group": "R-3", "property": "point defect", "of": {"defect": "Ge vacancy", "site": ["Ge", "18f", 0.0106, 0.174, 0.8391]}, "method": {"name": "r²SCAN supercell at one k-point, searched from several starting structures in PBEsol, corrected for its size, and set against HSE06's band edges", "program": "VASP 6.6.1, with our DFT code for the band edges and the permittivity, and pydefect 0.10.1 for the correction"}, "notes": ["This method has missed carriers that trap themselves on low-spin Co in its oxides, so it may miss one on Rh here, and a level near a band edge may in truth be deeper."], "caution": "Some of these results are doubtful; see the notes after them.", "structure": {"cell": {"a": 12.125, "c": 14.93}, "sites": [["Rh", "6c", 0, 0, 0.2469], ["Rh", "18f", 0.0011, 0.4973, 0.2491], ["Ge", "18f", 0.0106, 0.174, 0.8391], ["Ge", "18f", 0.0587, 0.6036, 0.106], ["Se", "18f", 0.0242, 0.1866, 0.3338], ["Se", "18f", 0.0509, 0.597, 0.5966]], "relaxed_in": "r²SCAN", "starting_structure": "a calculated one from the Materials Project"}, "values": {"host_band_gap_eV": 0.97, "stable_charges": [0, -1, -2], "further_charges_may_be_stable": true, "transition_levels": [{"charges": "0/-1", "above_valence_band_eV": null, "below_conduction_band_eV": null}, {"charges": "-1/-2", "above_valence_band_eV": 0.33, "below_conduction_band_eV": 0.65}], "formation_energy_with_fermi_level_at_valence_band_top_eV": {"+1": 3.02, "0": 2.34, "-1": 2.36, "-2": 2.69}, "formation_energy_with_fermi_level_in_mid_gap_eV": 1.72, "growth_for_these_energies": {"favours_the_defect": "most", "chemical_potentials_from_elements_at_0_K_eV": {"Ge": -0.56}, "in_equilibrium_with": ["solid RhGeSe (structure by analogy)", "solid RhSe₂ from the Materials Project"]}, "opposite_growth": {"chemical_potentials_from_elements_at_0_K_eV": {"Ge": 0.0}, "in_equilibrium_with": ["elemental Ge"], "adds_to_formation_energy_eV": 0.56}, "unpaired_electrons": {"0": 0, "-1": 1, "-2": 2}, "capture_of_a_carrier": {"charge_before": -1, "captures": "electron", "zero_phonon_line_eV": 0.65, "relaxation_energy_eV": 0.11, "mean_phonon_energy_meV": 22, "huang_rhys_factor": 4.8, "classical_barrier_to_nonradiative_capture_eV": 0.69, "emission_peak_if_radiative_eV": 0.54, "emission_width_at_300_K_eV": 0.18}}, "ground_state": {"method": "r²SCAN", "program": "our DFT code", "energy_above_hull_meV_per_atom": 0, "magnetic_order": "none"}, "notes_on_the_results": {"notes": ["Charges from +2 to −4 were calculated, in a supercell of 64 atoms whose images lie 12.1 Å apart. There, at one mean-value k-point, away from Γ, VASP relaxed 21 defect structures with PBEsol, and then, with r²SCAN, the best at each charge that the defect held. A relaxation stops, often at its first step in the second functional, once it is predicted to gain under 4 meV more in the first or 8 meV in the second, and that gain is counted. One that runs out of steps may have up to 50 meV left. The size correction (after Kumagai and Oba) uses a static permittivity of 22. Of two sites it is on the one that is lowest at a charge of 0, by 0.29 eV in PBEsol. Its other charges were started only there, and on another site its levels may differ.", "Aligned by the mean electrostatic potential, HSE06's valence-band top lies 0.12 eV below r²SCAN's, and its conduction-band bottom 0.21 eV above r²SCAN's, whose gap is 0.65 eV with the supercell's settings. Unless it is said below, a deep level stays put while those edges move, so its depth changes by that edge's shift.", "It isn't clear whether one of its orbitals shifts with a band edge from r²SCAN to HSE06, which leaves its donor level and its acceptor level unsettled.", "At a charge of 0, its 2 nearest Rh (at first 2.39 to 2.42 Å away) move about 0.05 Å outwards, and its 2 nearest Se (at first 2.52 to 2.69 Å away) move by up to 0.2 Å inwards. At a charge of −1, with one unpaired electron and 63% of the atoms' spin on one Rh, its 2 nearest Rh (at first 2.39 to 2.42 Å away) move about 0.05 Å outwards, and its 2 nearest Se (at first 2.52 to 2.69 Å away) move by up to 0.1 Å outwards and 0.2 Å inwards. At a charge of −2, with two unpaired electrons and 65% of the atoms' spin on two Rh, its 2 nearest Rh (at first 2.39 to 2.42 Å away) move about 0.05 Å outwards, and its 2 nearest Se (at first 2.52 to 2.69 Å away) move by up to 0.1 Å outwards and 0.2 Å inwards. At a charge of −4, its 2 nearest Rh (at first 2.39 to 2.42 Å away) move about 0.15 Å outwards, and its 2 nearest Se (at first 2.52 to 2.69 Å away) move by up to 0.1 Å outwards and 0.1 Å inwards.", "At a charge of −1 the defect can capture an electron from the conduction-band bottom, which frees 0.65 eV. The atoms then move, by 1.4 amu^½ Å in mass-weighted distance, and give 0.11 eV to phonons, so the emission peaks at 0.54 eV. Of that relaxation, 0.02 eV is the correction for the cell's size, mostly for the ions' polarisation beyond it. The motion and its forces are only those within the cell. By the forces that set off that motion, the phonons' mean energy is 22 meV, and so the Huang–Rhys factor is 4.8. That makes the band 0.11 eV wide at half its height in the cold, and 0.18 eV at 300 K. The two states' parabolas cross 0.69 eV up, which is the classical barrier to capture without light. Any error in HSE06's gap passes into these energies. Stiff modes rule the phonons' mean energy, so the Huang–Rhys factor is a lower bound. In our tests in GaN, this method's emission peaks were 0.15 to 0.9 eV too low.", "The energy at a charge of −4 turns on whether one of its orbitals shifts with a band edge from r²SCAN to HSE06, so neither that nor its levels are settled. The charge −3 misses being stable by 0.11 eV. But its electron is taken to move with the conduction-band bottom from r²SCAN to HSE06, which adds 0.21 eV, while those at −4 aren't, in much the same structure. So it may be stable, and its energy and levels aren't settled. Whether a charge more negative than −2 is stable isn't known, since that turns on an energy that this method can't give.", "These numbers aren't settled, and are only for information. With the Fermi level at the valence-band top, the formation energy came out at 3.68 eV at a charge of −3 and 4.46 eV at −4. Counted from the valence-band top, the runs put the level (0/−1) at 0.03 eV and the level (−2/−4) at 0.88 eV.", "At a charge of +1, where it isn't stable, the last carriers may be the band's own, which only so small a cell holds near the defect. Each charge's spin was chosen at a k-point that splits degenerate levels, and in PBEsol unless another came close there, so a higher one may be the true one.", "The remaining notes are on the crystal's structure and ground state.", "At its size, the gap in r²SCAN is typically 20 to 40% too narrow, by our tests, and can be under half the real one."], "on_the_method": {"known_error": "This sort of defect wasn't checked systematically, but donors' levels deeper than 0.1 eV were 0.4 eV from measured ones on average, and anion vacancies' 0.6 eV; formation energies were 0.5 eV off for Schottky and Frenkel pairs, nearly all in halides, and a like calculation of neutral oxygen vacancies was 0.8 eV off."}}, "run_times": {"this_property": ["Our DFT code, r²SCAN single point (32 atoms, 3×3×3 k-mesh): 26 s on 4 vCPUs (AMD EPYC).", "Our DFT code, HSE06 single point with band energies (32 atoms, 32 k-points, bands at 1 k-point): 5.1 min on 32 vCPUs (AMD EPYC).", "Our DFT code, HSE06 single point (32 atoms, 32 k-points): 3.8 min on 32 vCPUs (AMD EPYC).", "Our DFT code, r²SCAN single point with band energies (32 atoms, 32 k-points, bands at 4 k-points): 14 s on 16 vCPUs (AMD EPYC).", "Our DFT code, r²SCAN DFPT Γ-point phonons, permittivity and Born charges with their ground state (32 atoms, 54 k-points, further k-points of its own for the field's response): 10 min on 16 vCPUs (AMD EPYC).", "pydefect, finite-size charge corrections, 25 runs: 2 to 3 s each on 4 vCPUs, summing to 57 s.", "Its runs, timed or not, include those on the perfect crystal, and any on an element, but not those behind its hull of competing phases."]}}